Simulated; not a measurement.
{"formula": "InAlSb2", "space_group": "R3m", "property": "infrared spectrum", "method": {"name": "r²SCAN+rVV10, from the harmonic vibrations at Γ and the Born charges, with the response to a field in r²SCAN", "program": "dft", "known_error": "In our tests of r²SCAN on 200 measured infrared and Raman lines of 41 crystals, half of the frequencies were within 1.6% and nine in ten within 7%, soft ones worst, but no intensity was compared with a measurement."}, "notes": ["By symmetry, the optical modes are 3A1 + 3E, seen in both Raman and infrared spectra.", "Only a few kinds of bond are examined in naming a mode's motion, so it may also stretch others.", "The lines are at their harmonic, transverse frequencies. Stability away from Γ wasn't calculated. Intensities are areas, averaged over directions and for a mole of the formula as it's written. A relative one has the largest as 100. Brackets give the direction of the field that is absorbed. Only the main shares of the kinetic energy are given.", "The values leave out spin–orbit coupling.", "The remaining notes are on the crystal's structure and ground state.", "Without spin–orbit coupling, a narrow gap in r²SCAN+rVV10 of a compound of Sb, Te, Hg or Tl can be too wide as well as too narrow.", "With spin–orbit coupling a gap in r²SCAN+rVV10 is usually too narrow, so it needn't be nearer the real one than the gap without."], "structure": {"cell": {"a": 4.48, "c": 21.959}, "sites": [["In", "3a", 0, 0, 0], ["Al", "3a", 0, 0, 0.4989], ["Sb", "3a", 0, 0, 0.1285], ["Sb", "3a", 0, 0, 0.6199]], "relaxed_in": "r²SCAN+rVV10", "starting_structure": "a calculated one from the Alexandria database"}, "values": {"infrared_active_lines": 6, "strongest_line_cm-1": 295, "its_intensity_km_per_mol": 333, "total_intensity_km_per_mol": 708, "highest_polar_longitudinal_frequency_cm-1": 323, "lines": [{"frequency_cm-1": 40, "symmetry": "E (⊥ c)", "relative_intensity": 0, "raman_active": true, "kinetic_energy": "Sb 69%, In 21%"}, {"frequency_cm-1": 145, "symmetry": "A1 (∥ c)", "relative_intensity": 1, "raman_active": true, "kinetic_energy": "Sb 91%"}, {"frequency_cm-1": 172, "symmetry": "A1 (∥ c)", "relative_intensity": 17, "raman_active": true, "kinetic_energy": "In 63%, Sb 36%", "motion": "stretches In–Sb"}, {"frequency_cm-1": 186, "symmetry": "E (⊥ c)", "relative_intensity": 39, "raman_active": true, "kinetic_energy": "Sb 50%, In 50%", "motion": "stretches In–Sb"}, {"frequency_cm-1": 295, "symmetry": "E (⊥ c)", "relative_intensity": 100, "raman_active": true, "kinetic_energy": "Al 82%, Sb 18%", "motion": "stretches Al–Sb"}, {"frequency_cm-1": 314, "symmetry": "A1 (∥ c)", "relative_intensity": 54, "raman_active": true, "kinetic_energy": "Al 90%", "motion": "stretches Al–Sb"}]}, "ground_state": {"method": "r²SCAN+rVV10", "program": "dft", "energy_above_hull_meV_per_atom": 15, "magnetic_order": "none"}, "notes_on_the_results": {"notes": ["The Born charges, as means over directions and each element's atoms, are 2.18 for In, 1.89 for Al and −2.03 for Sb.", "The remaining notes are on the crystal's structure and ground state.", "The crystal lies 15 meV per atom above another structure of this formula, one from Alexandria in space group I-42d."]}, "run_times": {"this_property": ["r²SCAN+rVV10 finite-difference Γ-point phonons with their ground state (4 atoms, 196 k-points): 18 s on 16 vCPUs (AMD EPYC).", "r²SCAN DFPT permittivity and Born charges with their ground state (4 atoms, 196 k-points, 9×9×9 k-mesh for the density and further k-points of its own for the field's response): 1.9 min on 4 vCPUs (AMD EPYC).", "Together these used 12 vCPU-minutes."]}}